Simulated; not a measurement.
{"formula": "Nb2Ni9Ga", "space_group": "P4/mmm", "property": "electric field gradients and quadrupole couplings", "method": {"name": "r²SCAN", "program": "our DFT code", "known_error": "In our tests on 74 crystals, 83 quadrupole couplings of various elements lay typically 10% from the measured ones, and within 25% four times in five, though small ones can be far off."}, "notes": ["The gradients are for atoms at rest. Vzz is the tensor's principal value of largest size. A coupling is the size of eQVzz/h, for the isotope's tabulated quadrupole moment Q (Stone, IAEA, INDC(NDS)-0833, 2021). A site's number counts its element's sites in the structure's order.", "The gradient at Ni1, Ni2, Ni3 and Ni4 is less sure than the known error says. In our repeats of gradients over 0.3 × 10²¹ V/m² that passed our other checks, our DFT code's and VASP's sizes differed by over a quarter at 17 of 48 sites of Ni and 12 of 44 of Ir, against 4% of all others."], "caution": "Some of these results are doubtful; see the notes after them.", "structure": {"cell": {"a": 3.619, "c": 10.751}, "sites": [["Nb", "2g", 0, 0, 0.3262], ["Ni", "1c", 0.5, 0.5, 0], ["Ni", "2e", 0, 0.5, 0.5], ["Ni", "2h", 0.5, 0.5, 0.3326], ["Ni", "4i", 0, 0.5, 0.1629], ["Ga", "1a", 0, 0, 0]], "relaxed_in": "r²SCAN", "starting_structure": "a calculated one from the Alexandria database"}, "values": {"sites": {"Nb": {"Vzz_1e21_V_per_m2": 1.07, "asymmetry": 0.0, "isotope": "93Nb", "quadrupole_coupling_size_MHz": 8.29, "highest_NQR_line_MHz": 1.38}, "Ni1": {"Vzz_1e21_V_per_m2": -2.51, "asymmetry": 0.0, "isotope": "61Ni", "quadrupole_coupling_size_MHz": 9.82, "highest_NQR_line_MHz": 4.91}, "Ni2": {"Vzz_1e21_V_per_m2": -2.78, "asymmetry": 0.08, "isotope": "61Ni", "quadrupole_coupling_size_MHz": 10.9, "highest_NQR_line_MHz": 5.46}, "Ni3": {"Vzz_1e21_V_per_m2": -3.26, "asymmetry": 0.0, "isotope": "61Ni", "quadrupole_coupling_size_MHz": 12.8, "highest_NQR_line_MHz": 6.38}, "Ni4": {"Vzz_1e21_V_per_m2": -2.99, "asymmetry": 0.34, "isotope": "61Ni", "quadrupole_coupling_size_MHz": 11.7, "highest_NQR_line_MHz": 5.96}, "Ga": {"Vzz_1e21_V_per_m2": 0.25, "asymmetry": 0.0, "Vzz_axis": "along c", "isotope": "69Ga", "quadrupole_coupling_size_MHz": 1.05, "highest_NQR_line_MHz": 0.524}}}, "ground_state": {"method": "r²SCAN", "program": "our DFT code", "energy_above_hull_meV_per_atom": 42, "magnetic_order": "none"}, "notes_on_the_results": {"notes": ["At Ga, a coarser mesh of k-points changes the gradient by 17%.", "By Löwdin's projections, Ga's p orbital along the axis of Vzz holds 0.95 electrons, and the two across it 0.91 each on average. These counts move charge from anions to cations, so they compare only between sites with like neighbours, and to about 0.03 electron. In our tests an imbalance of under 0.2 electron followed the gradient poorly.", "At Nb, Ni1, Ni2, Ni3 and Ni4, a coarser mesh of k-points may change the gradient by up to a quarter, or by 0.04 × 10²¹ V/m² where it is small."]}, "run_times": {"this_property": ["Our DFT code, r²SCAN single point with electric field gradients (12 atoms, 1,296 k-points): 21 s on 16 vCPUs (AMD EPYC).", "Our DFT code, r²SCAN single point with electric field gradients (12 atoms, 588 k-points): 64 s on 4 vCPUs (Intel Xeon).", "Our DFT code, r²SCAN single point (12 atoms, 588 k-points): 93 s on 4 vCPUs (Intel Xeon).", "Together these used 16 vCPU-minutes."]}}